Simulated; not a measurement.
{"formula": "Cs2HfBr4Cl2", "space_group": "C2/m", "property": "spin–orbit splittings at the band edges", "method": {"name": "r²SCAN with spin–orbit coupling", "program": "dft", "known_error": "In our tests on 11 semiconductors with no atom heavier than tellurium, r²SCAN's split-off energies were typically 5% under the measured ones (in Carrier and Wei, arXiv:cond-mat/0403409), while its gaps are usually too narrow, and its spin splittings have had only one test against measurement (Sakano et al., arXiv:1205.3005)."}, "notes": ["The bands, and so the gap, were made self-consistent with spin–orbit coupling, with no atom moved.", "The crystal has an inversion, which with time reversal keeps every level twofold, so no band's spins are split.", "Coordinates of k are in the reciprocal axes of the conventional cell.", "The remaining notes are on the crystal's structure and ground state.", "The gap of a halide in r²SCAN+rVV10 is typically 25 to 35% too narrow, by our tests."], "structure": {"cell": {"a": 12.824, "b": 7.514, "c": 6.15, "beta": 88.76}, "sites": [["Cs", "4i", 0.3317, 0, 0.2614], ["Hf", "2a", 0, 0, 0], ["Br", "8j", 0.0846, 0.2478, 0.2371], ["Cl", "4i", 0.1566, 0, 0.7663]], "relaxed_in": "r²SCAN+rVV10", "starting_structure": "a calculated one from the Alexandria database"}, "values": {"r²SCAN_gap_without_the_coupling_eV": 3.73, "r²SCAN_gap_with_the_coupling_eV": 3.67, "valence_top_at": "near k = (0.03, 0, 0.31)", "conduction_bottom_at": "zone-boundary point k = (1, 0, 0.5)", "valence_spin_splitting_meV": 0, "valence_spin_splitting_coefficient_α_eV_Å": 0, "conduction_spin_splitting_meV": 0, "conduction_spin_splitting_coefficient_α_eV_Å": 0}, "ground_state": {"method": "r²SCAN+rVV10", "program": "dft", "energy_above_hull_meV_per_atom": 18, "magnetic_order": "none"}, "notes_on_the_results": {"notes": ["Without the coupling, neither edge is a threefold level that lies clear of the other bands, so no split-off energy is given."]}, "run_times": {"this_property": ["r²SCAN single point, 2 runs (9 atoms): 12 s (30 k-points) and 18 s (120 k-points) on 4 vCPUs (Intel Xeon).", "r²SCAN single point with band energies, 3 runs (9 atoms, 30 k-points): from 19 s (bands at 10 k-points) to 29 s (bands at 79 k-points) on 4 vCPUs (Intel Xeon), summing to 69 s.", "r²SCAN+SOC single point with band energies (9 atoms, 30 k-points, with a search for the band edges over many further k-points): 17 s on 16 vCPUs (Intel Xeon).", "Together these used 11 vCPU-minutes."]}}